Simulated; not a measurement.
{"formula": "Zr2Fe5SiB2", "space_group": "Pm", "property": "Bader charges", "method": {"name": "r²SCAN, with Bader's analysis of the density", "program": "our DFT code", "known_error": "In our tests on over 100 crystals, our DFT code's and VASP's mean charges of an element differed by 0.01 e in the median, and by about 0.3 e at most, in perchlorates, where our DFT code's match a calculation with all the electrons."}, "notes": ["Sites are numbered by element in the order of the structure's list, and are given only where an element's atoms differ by 0.05 e or more.", "A Bader charge is not an oxidation state: in a salt it's usually smaller, and in an alloy it also counts how the atoms share the space.", "Our own script averages the atoms' charges, and gives any maximum of the density on a bond between two like atoms of a non-metal or metalloid to those atoms.", "Electrons between the atoms, as in an electride, count as an atom's unless the density has a maximum there.", "The remaining notes are on the crystal's structure and ground state.", "r²SCAN puts the magnetic metals Cr, Fe and Co too low in energy beside many of their compounds, so one that has been made can seem unstable, most of all where that element is among its competing phases.", "r²SCAN can give a metal moments that are too large, or that the real one lacks, and can choose the wrong order."], "caution": "The crystal's structure or ground state is in some doubt; see the notes after the results.", "values": {"mean_charges_e": {"Zr": 1.54, "Fe": -0.21, "Si": -0.31, "B": -0.87}, "charges_of_unlike_sites_e": {"Fe1": -0.11, "Fe2": -0.25, "Fe3": -0.27, "Fe4": -0.18, "Fe5": -0.25, "Fe6": -0.17, "Fe7": -0.25, "Fe8": -0.17, "Fe9": -0.14, "Fe10": -0.28}, "mean_basin_volumes_Å3": {"Zr": 12.0, "Fe": 11.7, "Si": 14.4, "B": 9.1}}, "structure": {"cell": {"a": 8.59, "b": 3.05, "c": 8.78, "beta": 90.23}, "sites": [["Zr", "1a", 0, 0, 0], ["Zr", "1a", 0.1293, 0, 0.5106], ["Zr", "1a", 0.4912, 0, 0.163], ["Zr", "1a", 0.6291, 0, 0.6592], ["Fe", "1b", 0.0203, 0.5, 0.2617], ["Fe", "1b", 0.0907, 0.5, 0.7665], ["Fe", "1b", 0.2516, 0.5, 0.0497], ["Fe", "1b", 0.3056, 0.5, 0.3343], ["Fe", "1b", 0.3735, 0.5, 0.6194], ["Fe", "1b", 0.5347, 0.5, 0.9057], ["Fe", "1b", 0.5877, 0.5, 0.4021], ["Fe", "1b", 0.7573, 0.5, 0.1262], ["Fe", "1b", 0.8092, 0.5, 0.8373], ["Fe", "1b", 0.8718, 0.5, 0.5538], ["Si", "1a", 0.31, 0, 0.8328], ["Si", "1a", 0.8036, 0, 0.3483], ["B", "1a", 0.1944, 0, 0.211], ["B", "1a", 0.4249, 0, 0.4567], ["B", "1a", 0.6987, 0, 0.9612], ["B", "1a", 0.9274, 0, 0.7131]], "relaxed_in": "r²SCAN", "starting_structure": "a calculated one from the Alexandria database"}, "ground_state": {"method": "r²SCAN", "program": "our DFT code", "energy_above_hull_meV_per_atom": 229, "magnetic_order": "ferrimagnetic", "kind_of_order_is_decided_in_this_method": false}, "notes_on_the_results": {"notes": ["The remaining notes are on the crystal's structure and ground state.", "The crystal's relaxation began in space group P4/mbm with 20 atoms in the primitive cell, and didn't keep that symmetry.", "The magnetic order is undecided, since the lowest states are too close to rank with confidence."]}, "run_times": {"this_property": ["Our DFT code, r²SCAN single point with Bader charges (20 atoms, 352 k-points, spin-polarised): 7.9 min on 16 vCPUs (Intel Xeon)."]}}